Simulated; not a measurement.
{"formula": "ScCoC", "space_group": "C2/m", "property": "orbital make-up of the electronic states", "method": {"name": "r²SCAN, with Löwdin's projections of the states", "program": "our DFT code", "known_error": "In our tests on 61 crystals, our DFT code and VASP agreed within 0.05 eV on a centre and 1 point on a share nine times in ten, but another choice of orbitals often changes a share by 10 to 60% of itself, and typically moves a centre by 0.1 eV, or by 0.3 for an early metal's d and 0.7 for a metal's p."}, "notes": ["Our DFT code projects the states on free atoms' orbitals, made orthogonal by Löwdin's method, and our own script averages over energy, so counts and shares are approximate.", "A shell's centre is the mean energy of the middle 80% of its filled states, over all its element's atoms, and its marks are the means around their 10% and 90% points. Its count includes its share of the bonds, so a formally empty shell has one too.", "Energies are from the Fermi level, and states are counted down to −12 eV, or −17 for Sc 3d and C 2p. A shell may have gaps between its marks, so its centre is a mean and needn't be a level. Weight in a distant band can pull a mark far out, and the centre too.", "Densities of states are of both spins, and are converged to about 5%, except beside narrow peaks and in dips. Those at the Fermi level are averaged over about 0.1 eV, so beside a steep edge they take in its tail.", "The rest of the states lies in shells that aren't named, such as most elements' outer s, or in no orbital, as between the atoms. Most metals' empty p shells aren't projected on, so their neighbours' counts and shares take in part of that weight.", "The d shell of Sc is wide enough to take in part of the neighbours' states, so its weight in the filled states and at the Fermi level can be too high.", "The remaining notes are on the crystal's structure and ground state.", "r²SCAN puts the magnetic metals Cr, Fe and Co too low in energy beside many of their compounds, so one that has been made can seem unstable, most of all where that element is among its competing phases."], "caution": "The crystal's structure or ground state is in some doubt; see the notes after the results.", "structure": {"cell": {"a": 8.646, "b": 3.218, "c": 5.425, "beta": 106.39}, "sites": [["Sc", "4i", 0.1075, 0, 0.3217], ["Co", "4i", 0.3457, 0, 0.1138], ["C", "4i", 0.2145, 0, 0.7601]], "relaxed_in": "r²SCAN", "starting_structure": "a calculated one from the Alexandria database"}, "values": {"filled_shells": {"Sc 3d": {"electrons_per_atom": 1.9, "centre_eV": -2.45, "lower_mark_eV": null, "upper_mark_eV": -0.5}, "Co 3d": {"electrons_per_atom": 7.8, "centre_eV": -2.29, "lower_mark_eV": -5.0, "upper_mark_eV": -0.7}, "C 2p": {"electrons_per_atom": 3.4, "centre_eV": -4.4, "lower_mark_eV": -5.8, "upper_mark_eV": -1.8}}, "states_at_the_fermi_level_per_eV_per_atom": 0.36, "mean_states_per_eV_per_atom_in_ranges_from_the_fermi_level": {"−1.5 to 0 eV": 0.91, "−0.3 to 0 eV": 0.41, "0 to 0.3 eV": 0.37, "0 to 1.5 eV": 0.55}, "shares_at_the_fermi_level_percent": {"Co 3d": 39, "Sc 3d": 36, "C 2p": 13, "the rest": 12}, "states_at_the_fermi_level_per_eV_per_atom_of_its_element": {"Sc 3d": 0.39, "Co 3d": 0.42, "C 2p": 0.14}}, "ground_state": {"method": "r²SCAN", "program": "our DFT code", "energy_above_hull_meV_per_atom": 114, "magnetic_order": "none"}, "notes_on_the_results": {"notes": ["Part of Sc 3d lies far down, among the s bands, which pull its lower mark down to −7.4 eV, so that isn't given as a value.", "Within 1.5 eV of the Fermi level the density of states, per eV and atom and averaged over about 0.1 eV, is highest (1.60) at −0.90 eV. It stays above half of that from −1.98 to −0.63 eV, which reaches beyond those 1.5 eV. Within 1.5 eV of the Fermi level it is lowest (0.36) at +0.30 eV.", "The remaining notes are on the crystal's structure and ground state.", "Another structure of this formula, one built by analogy with a form of LuCoC, in space group P4_2/mmc, lies 72 meV per atom below the crystal."]}, "run_times": {"this_property": ["Our DFT code, r²SCAN single point with density of states (6 atoms, 1,008 k-points, 6,292-point k-mesh for the density of states): 36 s on 16 vCPUs (Intel Xeon)."]}}